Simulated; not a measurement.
{"material": "amorphous SiO₂/largely crystalline HfO₂ with an oxide layer of 75% Pb and 25% Sc", "family": "dipole layers between amorphous silica and largely crystalline hafnia", "design": {"dopant": "Sc", "codopant": "Pb", "share": 75}, "added_cations_1e14_per_cm2": {"Pb": 5.44, "Sc": 1.81}, "method": "Learned potentials made this structure. NEP89 quenched the two films, and PET-MAD relaxed them, and then, with every mass set to 25 u, melted the middle of the stack at 5000 K, held it at 3200 K for 4.5 ps, cooled it to 1400 K in 9 ps and then to 100 K, and relaxed it. r²SCAN at 500 eV (PAW, Γ point, dipole correction) then relaxed it for up to 12 steps, towards 0.12 eV/Å. Atoms tagged 0 stayed where the potentials put them, and those tagged 2 moved as one body. The undoped stacks' and crystalline oxides' values were calculated beforehand in the DFT code, with the same PAW files. A threshold shift is the vacuum step of a blank, which is the same stack with a layer of HfO₂, less this stack's.", "check_against_measurements": "This method missed its check: for six elements, differences between mean shifts were 0.32 V off, where 0.25 was allowed and predicting no change gives 0.44. That supports a large change's direction, and not its size. The other quantities are unchecked. No measured shift was compared for Pb. Measured with Sc alone, in other stacks: −0.05 V for a whole film of its oxide, with fixed charge taken out (Adachi et al., ECS Transactions 11(4), 157, 2007).", "limits": "There is no silicon channel, gate metal or fixed charge, and the layer was put at the interface by hand. The potentials have no explicit long-range electrostatics. PET-MAD's energies favour large dipoles more than r²SCAN's do, so it probably exaggerates differences between layers. The slab's free faces can set its gap. The melt's height is fixed by an assumed volume for each oxide, which the added thickness mostly repeats.", "note": "This is one small glass. Its step scatters from glass to glass by 0.6 to 1.2 V, depending on the layer, so only the mean of many is a prediction. A state's shares are as the DFT code divides it among the atoms, and another division would give other shares.", "zero_of_the_shifts": "The blank only adds HfO₂ to HfO₂, which should shift nothing, yet its vacuum step lies 0.26 ± 0.05 V from that of the stack with no layer, for an unknown cause. So the zero of these shifts is unsure by about that much, and those from the blank were mostly more negative than the measured ones.", "threshold_shift_of_all_cells_V": {"mean": -0.781, "standard_error": 0.069, "cells": 127, "mean_from_the_stack_with_no_layer": -0.507}, "r2SCAN": {"vacuum_step_hafnia_less_silica_eV": -1.341, "slab_gap_eV": 3.212, "highest_filled_state_shares": {"O": 0.7, "Si": 0.02, "Hf": 0.02, "Pb": 0.25, "Sc": 0.01}, "lowest_empty_state_shares": {"O": 0.36, "Si": 0.02, "Hf": 0.02, "Pb": 0.6, "Sc": 0.01}, "threshold_shift_V": -0.252, "largest_force_left_eV_per_angstrom": 0.078, "dopants": {"Pb": {"effective_coordination_number": 3.31, "oxygen_bond_angstrom": 2.337, "share_of_its_oxygens_on_Si": 0.41, "share_of_its_oxygens_on_Hf": 0.53}, "Sc": {"effective_coordination_number": 5.11, "oxygen_bond_angstrom": 2.085, "share_of_its_oxygens_on_Si": 0.11, "share_of_its_oxygens_on_Hf": 0.78}}, "Si_O_Si_bridges": 45, "oxygens_on_one_Si": 6, "O_O_bonds": 0}, "structure_from_the_learned_potentials": {"cell_angstrom": [10.5, 10.5, 29.0], "elements": "O O O Si O Si O Si O O O Si Si O Si O Si O O Si O O O Si Si O O O Si Si O Si O Si O Si O Si O Si O O Si O Si O O O O Si O O O O O O O O O O Si O Si O Si O O O O O Si O O O O O Hf O Hf Hf Hf Hf O O O O Hf O O Hf O O Hf O O Hf O O Hf O O O Hf O O O O Hf O Hf Hf O O O Hf O Hf O Hf O Hf O O Hf O O O O O O O O O O Hf Hf O Hf O Hf O O Hf O O Pb O O Pb O O Pb O Pb Pb O Sc Pb O O Sc", "tags": "00010110010111000001011011011100011010101001101101001010110000110101000111112111221121212222221222112111212122122211121211122221211211212212211211111111111111111", "positions_angstrom": [[5.747, 2.725, 7.47], [1.735, 3.892, 5.501], [0.318, 4.396, 7.647], [6.26, 3.078, 8.976], [6.294, 5.914, 7.33], [4.899, 3.851, 11.532], [1.652, 3.625, 9.813], [0.259, 4.372, 6.02], [9.318, 0.576, 5.239], [10.071, 5.013, 13.033], [5.131, 6.697, 5.234], [9.627, 8.694, 11.013], [0.785, 4.858, 9.156], [3.003, 1.295, 10.715], [8.843, 1.992, 5.899], [10.344, 5.91, 5.617], [7.461, 5.685, 8.432], [9.013, 8.357, 5.879], [1.593, 8.544, 7.603], [6.758, 7.976, 10.481], [6.5, 4.325, 5.279], [5.547, 8.821, 9.728], [10.033, 10.056, 11.854], [5.953, 2.95, 5.88], [1.554, 7.882, 9.086], [6.262, 7.648, 11.992], [3.918, 0.04, 8.466], [10.127, 5.223, 10.27], [10.42, 5.944, 11.754], [4.213, 8.942, 8.799], [9.634, 3.344, 5.41], [9.035, 6.769, 6.081], [1.346, 0.962, 8.272], [2.144, 2.603, 11.0], [5.977, 2.781, 12.14], [6.416, 5.857, 5.7], [0.275, 8.461, 9.88], [2.049, 9.017, 6.121], [6.767, 1.8, 9.832], [10.226, 0.905, 8.302], [7.062, 6.561, 9.734], [4.352, 7.884, 7.572], [3.193, 3.701, 6.229], [1.592, 6.271, 8.932], [5.618, 6.629, 13.118], [0.735, 9.336, 5.263], [2.963, 8.441, 9.75], [4.17, 7.129, 13.632], [9.304, 1.963, 7.468], [6.856, 1.554, 11.459], [8.743, 6.346, 7.654], [9.842, 10.011, 7.576], [3.85, 10.428, 18.187], [4.4, 3.028, 5.316], [8.112, 8.88, 10.423], [3.531, 5.275, 6.71], [5.128, 3.838, 9.905], [3.287, 3.549, 11.856], [7.236, 1.981, 5.564], [2.794, 10.474, 6.228], [9.833, 9.723, 5.976], [7.792, 6.409, 5.126], [9.907, 1.138, 11.402], [8.452, 1.698, 11.946], [3.943, 6.858, 6.336], [9.761, 1.079, 9.806], [7.516, 4.09, 8.749], [9.535, 7.331, 11.881], [2.828, 7.73, 5.523], [3.059, 2.506, 7.351], [2.815, 0.906, 7.581], [6.151, 0.21, 11.937], [2.172, 7.989, 20.22], [7.539, 0.025, 17.942], [7.445, 7.981, 18.378], [9.069, 5.44, 19.526], [0.428, 5.58, 23.444], [2.158, 2.734, 20.092], [9.158, 4.162, 17.681], [0.365, 6.489, 19.726], [2.179, 8.244, 22.339], [7.427, 5.58, 23.444], [8.975, 5.715, 16.18], [9.004, 8.484, 16.386], [7.429, 6.833, 21.86], [5.721, 2.742, 20.225], [9.178, 8.244, 22.342], [1.771, 7.07, 15.503], [7.426, 4.109, 22.056], [5.675, 2.993, 22.346], [0.427, 9.359, 22.056], [9.176, 4.432, 23.871], [7.429, 0.328, 23.45], [7.426, 1.582, 21.868], [2.167, 0.237, 20.088], [0.428, 0.327, 23.45], [5.682, 9.681, 23.871], [2.178, 4.43, 23.874], [0.364, 1.447, 19.748], [0.474, 7.934, 18.236], [7.43, 9.361, 22.053], [0.503, 5.362, 17.877], [7.381, 6.546, 19.758], [7.437, 2.968, 18.23], [5.672, 1.625, 23.822], [5.589, 7.996, 20.134], [2.176, 6.873, 23.812], [2.227, 3.98, 18.299], [5.677, 6.876, 23.814], [3.926, 5.58, 23.442], [5.635, 4.032, 18.616], [3.924, 4.107, 22.054], [9.176, 9.679, 23.874], [9.179, 1.623, 23.822], [9.204, 9.229, 18.513], [5.77, 0.271, 19.806], [2.167, 9.342, 18.697], [2.175, 1.62, 23.825], [5.622, 9.247, 18.443], [5.675, 4.435, 23.868], [3.951, 1.359, 19.733], [3.811, 7.961, 18.213], [6.919, 5.505, 17.797], [2.175, 2.99, 22.349], [0.427, 6.832, 21.859], [3.928, 6.833, 21.859], [2.18, 9.678, 23.869], [1.483, 6.335, 11.826], [9.18, 6.874, 23.816], [5.989, 8.727, 16.406], [2.14, 3.639, 16.36], [0.427, 1.58, 21.867], [9.148, 0.193, 19.914], [6.637, 6.459, 14.409], [9.176, 2.992, 22.348], [3.867, 6.583, 19.75], [3.924, 1.581, 21.867], [5.68, 8.244, 22.34], [9.231, 7.954, 20.186], [3.93, 0.328, 23.449], [3.932, 9.36, 22.056], [9.186, 2.668, 20.259], [7.52, 1.479, 19.685], [0.428, 4.107, 22.057], [0.301, 2.782, 18.188], [0.799, 2.023, 15.944], [5.653, 5.43, 20.076], [3.954, 5.245, 18.138], [4.004, 10.16, 11.868], [4.041, 2.742, 18.273], [9.365, 3.15, 15.95], [2.331, 5.484, 13.615], [5.307, 5.222, 12.289], [8.327, 4.319, 14.182], [3.955, 6.852, 16.04], [0.716, 2.081, 11.784], [0.13, 6.91, 16.468], [7.551, 10.168, 15.68], [2.117, 5.466, 19.885], [0.478, 10.455, 18.156], [7.36, 7.006, 16.382]]}, "structure_after_r2SCAN": {"cell_angstrom": [10.5, 10.5, 29.0], "elements": "O O O Si O Si O Si O O O Si Si O Si O Si O O Si O O O Si Si O O O Si Si O Si O Si O Si O Si O Si O O Si O Si O O O O Si O O O O O O O O O O Si O Si O Si O O O O O Si O O O O O Hf O Hf Hf Hf Hf O O O O Hf O O Hf O O Hf O O Hf O O Hf O O O Hf O O O O Hf O Hf Hf O O O Hf O Hf O Hf O Hf O O Hf O O O O O O O O O O Hf Hf O Hf O Hf O O Hf O O Pb O O Pb O O Pb O Pb Pb O Sc Pb O O Sc", "tags": "00010110010111000001011011011100011010101001101101001010110000110101000111112111221121212222221222112111212122122211121211122221211211212212211211111111111111111", "positions_angstrom": [[5.747, 2.725, 7.47], [1.735, 3.892, 5.501], [0.318, 4.396, 7.647], [6.245, 3.088, 8.963], [6.294, 5.914, 7.33], [4.815, 3.902, 11.437], [1.579, 3.647, 9.82], [0.259, 4.372, 6.02], [9.318, 0.576, 5.239], [10.143, 5.111, 12.948], [5.131, 6.697, 5.234], [9.629, 8.765, 10.968], [0.758, 4.891, 9.138], [2.86, 1.251, 10.691], [8.843, 1.992, 5.899], [10.344, 5.91, 5.617], [7.461, 5.685, 8.432], [9.013, 8.357, 5.879], [1.593, 8.544, 7.603], [6.801, 8.053, 10.358], [6.5, 4.325, 5.279], [5.601, 8.893, 9.622], [9.982, 10.108, 11.858], [5.953, 2.95, 5.88], [1.577, 7.895, 9.095], [6.294, 7.758, 11.855], [3.918, 0.04, 8.466], [10.054, 5.29, 10.19], [10.404, 6.036, 11.642], [4.226, 8.955, 8.772], [9.634, 3.344, 5.41], [9.035, 6.769, 6.081], [1.346, 0.962, 8.272], [2.076, 2.598, 10.978], [5.943, 2.901, 12.087], [6.416, 5.857, 5.7], [0.312, 8.529, 9.879], [2.049, 9.017, 6.121], [6.724, 1.812, 9.835], [10.226, 0.905, 8.302], [7.088, 6.593, 9.707], [4.352, 7.884, 7.572], [3.193, 3.701, 6.229], [1.584, 6.287, 8.898], [5.42, 6.786, 12.83], [0.735, 9.336, 5.263], [3.001, 8.436, 9.746], [3.996, 7.452, 13.156], [9.304, 1.963, 7.468], [6.795, 1.619, 11.465], [8.743, 6.346, 7.654], [9.842, 10.011, 7.576], [3.512, 10.713, 17.611], [4.4, 3.028, 5.316], [8.149, 8.958, 10.303], [3.531, 5.275, 6.71], [5.069, 3.845, 9.821], [3.245, 3.519, 11.796], [7.236, 1.981, 5.564], [2.794, 10.474, 6.228], [9.833, 9.723, 5.976], [7.792, 6.409, 5.126], [9.854, 1.187, 11.395], [8.4, 1.76, 11.932], [3.943, 6.858, 6.336], [9.751, 1.095, 9.802], [7.516, 4.09, 8.749], [9.496, 7.403, 11.835], [2.828, 7.73, 5.523], [3.059, 2.506, 7.351], [2.815, 0.906, 7.581], [6.093, 0.298, 12.008], [1.822, 8.246, 19.64], [7.209, 0.309, 17.393], [7.119, 8.277, 17.839], [8.733, 5.721, 18.949], [0.088, 5.836, 22.862], [1.83, 2.991, 19.505], [8.888, 4.369, 17.217], [0.045, 6.764, 19.157], [1.839, 8.5, 21.757], [7.087, 5.836, 22.862], [8.673, 5.921, 15.741], [8.697, 8.729, 15.848], [7.088, 7.089, 21.278], [5.371, 2.998, 19.643], [8.837, 8.5, 21.76], [1.52, 7.277, 15.019], [7.085, 4.365, 21.474], [5.334, 3.249, 21.764], [0.086, 9.615, 21.474], [8.836, 4.688, 23.289], [7.088, 0.584, 22.868], [7.085, 1.838, 21.286], [1.83, 0.49, 19.522], [0.087, 0.583, 22.868], [5.342, 9.937, 23.289], [1.837, 4.686, 23.291], [0.035, 1.692, 19.177], [0.154, 8.2, 17.66], [7.09, 9.617, 21.47], [0.21, 5.613, 17.346], [7.021, 6.808, 19.192], [7.092, 3.259, 17.672], [5.332, 1.881, 23.24], [5.269, 8.253, 19.563], [1.835, 7.129, 23.229], [1.904, 4.249, 17.73], [5.337, 7.132, 23.231], [3.586, 5.836, 22.86], [5.294, 4.309, 18.057], [3.584, 4.363, 21.471], [8.835, 9.935, 23.292], [8.839, 1.879, 23.24], [8.879, 9.494, 17.947], [5.431, 0.54, 19.243], [1.835, 9.614, 18.128], [1.834, 1.876, 23.242], [5.305, 9.537, 17.89], [5.334, 4.691, 23.286], [3.612, 1.632, 19.148], [3.495, 8.256, 17.683], [6.521, 5.832, 17.303], [1.835, 3.246, 21.766], [0.087, 7.088, 21.276], [3.587, 7.089, 21.276], [1.84, 9.934, 23.287], [1.45, 6.444, 11.627], [8.839, 7.13, 23.234], [5.661, 9.03, 15.854], [1.77, 3.892, 15.782], [0.087, 1.836, 21.284], [8.82, 0.462, 19.348], [6.308, 6.55, 14.174], [8.835, 3.248, 21.765], [3.53, 6.839, 19.189], [3.584, 1.837, 21.284], [5.34, 8.5, 21.757], [8.915, 8.222, 19.608], [3.589, 0.584, 22.867], [3.592, 9.616, 21.473], [8.856, 2.95, 19.648], [7.181, 1.743, 19.1], [0.087, 4.363, 21.474], [-0.0, 3.028, 17.622], [0.465, 2.238, 15.363], [5.295, 5.677, 19.547], [3.615, 5.525, 17.557], [3.934, 10.122, 11.854], [3.708, 3.012, 17.684], [9.008, 3.321, 15.467], [2.233, 5.557, 13.446], [5.128, 5.351, 12.067], [8.148, 4.533, 13.772], [3.763, 7.224, 15.574], [0.642, 2.139, 11.799], [-0.166, 7.153, 15.908], [7.25, 10.447, 15.099], [1.797, 5.721, 19.332], [0.148, 10.731, 17.579], [7.092, 7.267, 15.922]]}, "run_times": ["melt and quench of 2 cells with the learned potential PET-MAD, 64 runs (161 atoms): 2,574 to 8,389 s each on 4 vCPUs (AMD EPYC, Intel Xeon).", "r²SCAN relaxation, 128 runs (161 atoms): 114 to 1,259 s each on 16 vCPUs (AMD EPYC, Intel Xeon).", "HSE06 single point, 4 runs (161 atoms): 429 to 962 s each on 16 vCPUs (AMD EPYC, Intel Xeon)."]}